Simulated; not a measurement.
{"film": "amorphous In–Zn oxide (In:Zn = 1:5)", "defect": "one H in an oxygen vacancy", "method": "Plane-wave PAW DFT in VASP 6.6.1, with the potentials In_d, Ga_d_GW, Zn, O and H, at 450 eV, in a periodic amorphous cell of about 72 metal atoms, made self-consistent at the one k-point (¼, ¼, ¼). Each run begins with a rough one in PBEsol, which in a charged cell gives a BRMIX warning, as it starts from neutral atoms. Every run is a single point at a structure that r²SCAN relaxed in our DFT code, in a cell that a learned potential had quenched. A defect's structure is a minimum from a search about one site. It needn't be the lowest there, nor its charge the stable one. The cell has one defect for about 100 O, and a uniform background cancels any charge. Its O are matched to the perfect film's by the least movement, which also names any vacant site, and a distance from the defect is from the nearest of that site and its H. r²SCAN and LAK are meta-GGAs, and HSE06 is a screened hybrid. A shift is a core electron's binding energy, as XPS sees it, less its element's mean in the perfect cell. An initial-state shift has no hole, and is that of the depth of r²SCAN's 1s level, for the metals too. A shift with the hole comes from the cost in total energy of taking an electron from one atom's O 1s, In 3d, Ga 2p or Zn 2p shell and out of the cell, while the valence electrons relax, without spin, and the atoms and the other core electrons are held. That cost less the 1s level's depth is set against its mean over eight O, or two atoms of that metal, drawn at random from the perfect cell, and the difference is added to the initial-state shift. A defect's cell is aligned with the perfect one on the levels of the half of the atoms that lie furthest from the defect. The atoms described are any hydroxyl's O, the nearest metal to any H on metal and, where electrons are trapped, the nearby metal or pair of metals whose spheres gain most s electrons in r²SCAN. Beside an H, those must also match the metals that hold the electrons in our DFT code. If that leaves no O or no metal, the most changed one is added, which is that within 4 Å whose 1s level the defect moves most, up or down. In, Ga and Zn count as bonded to O within 2.65, 2.35 and 2.5 Å, and to H within 2.45, 2.2 and 2.25, and H to O within 1.3.", "film's_making": "The film is modelled by 6 cubic, periodic and stoichiometric cells of 150 atoms, with no surface and no hydrogen of their own. A learned potential cooled each from a melt, at 30 K/ps from 1,900 to 700 K, at no pressure. Most compositions were cooled more slowly, but those like this one then tend to crystallise. 2 more of this film's cells were dropped for beginning to crystallise. r²SCAN relaxed the cells to zero pressure, though a cube keeps a shear stress of about 1 GPa, and aged them: it put a vacancy (neutral, and +2) or a proton at each O, or a hydride beside each metal atom, relaxed, undid that and relaxed again, and kept any form that was over 0.04 eV lower with no O–O or metal–metal bond. A wider search can still find lower ones. A sputtered or ALD film isn't made so, and its structure may differ.", "known_errors": "An initial-state shift can have the wrong sign beside a defect: in our first 450 or so defects, r²SCAN's hole added 0.4 to 1.0 eV at a hydroxyl, and took 0.3 to 1.0 eV from a metal with trapped electrons, 0.2 ± 0.1 from a hydride's metal and 0.1 ± 0.2 from an O beside a vacancy. Beside a charged defect that was alone, with no free carriers, the shifts would be roughly 0.2 eV higher for each positive charge and lower for each negative one, which can be 100% of them, and that isn't added. The few drawn atoms leave the zero of the shifts with a hole unsure by about 0.04 eV, or 8% of a shift of 0.5 eV. In five defects' cells, a cutoff of 600 eV or four k-points moved r²SCAN's shifts by at most 0.01 eV, or 2% of their mean size. Between gases, such shifts were within about 5% of those of PySCF with all electrons, though each metal had only two or three gases. No larger cell was tried, and no second code has repeated a film.", "lab_check": "Against hydroxyls' measured O 1s shifts in eight crystalline hydroxides and oxyhydroxides, r²SCAN's were 14% (0.16 eV) off on average, mostly too small, which passes our bar of 25%. LAK's and HSE06's were 12% off. In amorphous InGaZnO₄, ZnGa₂O₄ and ZnAl₂O₄, seven separations of O 1s from a metal's line, less the same in that metal's own oxide, were 92% (0.23 eV) off in r²SCAN, which misses that bar, though the sources themselves scatter by 0.1 to 0.3 eV. The shifts of metal–metal bonds in GaSe and InSe had the right sign and were 33% too small, but are too few for a test. No shift at a vacancy or a hydride was checked.", "series": "XPS shifts: single H atoms in oxygen vacancies in amorphous In–Zn oxide (In:Zn = 1:5)", "cell": {"name": "cell 1, site 141", "atoms_with_no_defect": "In12 Zn60 O78", "side_Å": 12.31, "film's_density_g/cm³": 5.92}, "charge": "−1", "hydrogen_is": "H on metal", "metals_about_the_vacant_site_in_the_perfect_film": "In3", "atoms_within_4_Å_of_the_defect_or_described_below,_by_their_numbers_in_this_cell,_xyz_in_Å": "the vacant site: 0.54 0.03 -0.20; H 149: 0.00 0.00 0.00; In 2: -1.51 0.12 0.84; In 7: 2.47 0.22 0.49; In 6: 1.46 -0.69 -1.96; O 123: 1.92 -1.30 1.81; O 132: -0.57 -0.37 -2.82; O 112: 2.22 2.42 0.12; O 110: -1.58 2.44 0.69; O 140: -0.78 0.30 2.91; O 115: -3.00 0.42 -0.70; O 91: 1.58 1.41 -2.92; O 137: -1.92 -2.41 -1.00; Zn 63: 0.82 -0.80 3.24; O 101: 1.30 -2.78 -2.04; In 10: 0.38 3.41 0.65; O 133: -2.61 -1.36 1.90; Zn 25: -2.47 2.27 -1.05; In 5: -2.59 -0.87 -2.30; Zn 21: 2.10 2.88 -1.77; Zn 19: -0.30 1.57 -3.36; Zn 24: -0.47 -3.49 -1.71", "about_this_form": ["In r²SCAN this form's highest filled level lies over the conduction edge or within 0.3 eV of it, so in a larger cell the band may take its electrons.", "The perfect film here is a lower form of the cell, to which the search for this defect led, though the drawn atoms are the first form's.", "Its H is bonded as at charge +1, and metals nearby trap the two further electrons. Except in Ga-rich films with no In, such forms nearly always lie over their site's form at +1 in HSE06, even with the Fermi level at the conduction edge."], "atoms": [{"line": "O 1s of atom 112", "is": "the most changed O within 4 Å", "neighbours_(and_how_many_O_each_metal_has)": "Zn at 1.95 Å (4 O), Zn at 2.04 Å (5 O), In at 2.15 Å (5 O), In at 2.24 Å (4 O)", "from_the_defect_Å": 2.93, "in_the_perfect_film": "Zn at 1.96 Å (4 O), Zn at 2.04 Å (5 O), In at 2.14 Å (5 O), In at 2.23 Å (5 O)", "moved_from_there_Å": 0.17, "initial-state_shift_in_r²SCAN_eV": -0.17, "of_which_the_change_from_the_perfect_film_eV": -0.25, "shift_with_the_hole_eV": {"r²SCAN": -0.44, "LAK": -0.46, "HSE06": -0.45}}, {"line": "In 3d of atom 2", "is": "the nearest metal to an H on metal", "neighbours": "O at 2.12, 2.17, 2.20 and 2.33 Å; H at 1.73 Å; nearest metal Zn at 3.02 Å", "from_the_defect_Å": 1.73, "in_the_perfect_film": "O at 2.10, 2.14, 2.15, 2.19 and 2.32 Å; nearest metal Zn at 3.04 Å", "moved_from_there_Å": 0.24, "initial-state_shift_in_r²SCAN_eV": 0.19, "of_which_the_change_from_the_perfect_film_eV": -0.14, "shift_with_the_hole_eV": {"r²SCAN": -0.05, "LAK": -0.07, "HSE06": -0.04}}, {"line": "In 3d of atom 7", "is": "a metal with a share of the trapped electrons", "neighbours": "O at 2.09, 2.18, 2.24 and 2.38 Å; nearest metal In at 2.80 Å", "from_the_defect_Å": 2.05, "in_the_perfect_film": "O at 2.05, 2.13, 2.14, 2.14 and 2.32 Å; nearest metal Zn at 3.06 Å", "moved_from_there_Å": 0.37, "s_electrons_gained_in_r²SCAN": 0.12, "initial-state_shift_in_r²SCAN_eV": -0.01, "of_which_the_change_from_the_perfect_film_eV": -0.18, "shift_with_the_hole_eV": {"r²SCAN": -0.56, "LAK": -0.61, "HSE06": -0.61}}, {"line": "In 3d of atom 6", "is": "a metal with a share of the trapped electrons", "neighbours": "O at 2.09, 2.22, 2.23 and 2.31 Å; nearest metal In at 2.80 Å", "from_the_defect_Å": 2.11, "in_the_perfect_film": "O at 2.06, 2.13, 2.13, 2.20 and 2.24 Å; nearest metal Zn at 3.06 Å", "moved_from_there_Å": 0.27, "s_electrons_gained_in_r²SCAN": 0.1, "initial-state_shift_in_r²SCAN_eV": 0.0, "of_which_the_change_from_the_perfect_film_eV": 0.1, "shift_with_the_hole_eV": {"r²SCAN": -0.53, "LAK": -0.58, "HSE06": -0.57}}], "other_atoms_within_4_Å": {"columns": "the atom (and its neighbours), its distance from the defect in Å, its initial-state shift in r²SCAN, and the change in that from the perfect film, in eV", "rows": ["O 123 (InZn2) 2.77 -0.59 -0.10", "O 132 (In2Zn2) 2.88 0.02 0.03", "O 110 (In2Zn2) 2.99 0.40 0.02", "O 140 (InZn3) 3.03 0.26 -0.19", "O 115 (In2Zn2) 3.11 0.10 -0.02", "O 91 (InZn3) 3.22 0.01 -0.16", "O 137 (InZn2) 3.24 -0.58 -0.08", "Zn 63 (4 O) 3.43 -0.19 -0.12", "O 101 (In2Zn) 3.44 -0.44 -0.08", "In 10 (5 O) 3.49 -0.19 -0.10", "O 133 (InZn3) 3.50 0.29 -0.02", "Zn 25 (4 O) 3.52 0.62 0.06", "In 5 (5 O) 3.57 -0.14 0.06", "Zn 21 (4 O) 3.61 -0.20 -0.08", "Zn 19 (4 O) 3.62 0.11 0.00", "Zn 24 (4 O) 3.91 -0.34 -0.03"]}, "initial-state_shifts_in_r²SCAN_of_the_cell's_77_O": {"mean_change_from_the_perfect_film_of_the_10_within_4_Å_eV": -0.08, "greatest_eV": {"here": 0.79, "at_the_same_sites_in_the_perfect_film": 0.78}, "number_over_+0.8_eV": {"here": 0, "at_the_same_sites_in_the_perfect_film": 0}}, "rough_addition_to_the_shifts_beside_the_defect_if_it_were_alone,_with_no_background_or_free_carriers,_as_a_point_charge_in_the_film's_calculated_static_permittivity_eV": -0.23, "mean_seconds_for_one_hole_on_16_vCPUs,_with_the_last_two_starting_from_r²SCAN's_orbitals": {"the start in PBEsol": 161, "r²SCAN": 262, "LAK": 328, "HSE06": 1927}, "run_times": ["r²SCAN ground state, with core levels and field gradients, in VASP, 2 runs (150 atoms): 355 to 427 s each on 16 vCPUs (AMD EPYC, Intel Xeon).", "single points with a core hole in r²SCAN, then LAK, then HSE06, in VASP, 4 runs (150 atoms): 1,814 to 3,312 s each on 16 vCPUs (AMD EPYC, Intel Xeon).", "LAK ground state, with core levels and field gradients, in VASP (150 atoms): 682 s on 16 vCPUs (AMD EPYC).", "HSE06 ground state, with core levels and field gradients, in VASP (150 atoms): 1,661 s on 16 vCPUs (Intel Xeon)."]}